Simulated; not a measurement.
{"formula": "ZrCu4In", "space_group": "F-43m", "property": "plasma frequency and Fermi velocity", "method": {"name": "r²SCAN", "program": "The DFT code and BoltzTraP2 26.3.1", "known_error": "In our tests on 28 metals, its plasma frequencies missed the measured ones by 13% in the median and were mostly too high, most of all in the magnets Fe and FeSn, at 1.7 and 2.6 times the measured."}, "notes": ["BoltzTraP2 interpolated the bands from 84 irreducible k-points. The sums over the Fermi surface are at 300 K, without spin–orbit coupling. The plasma frequency is Drude's, unscreened. All electrons are taken to have one mean free path λ, which isn't calculated. Correlations that make electrons heavier are left out."], "structure": {"cell": {"a": 7.041}, "sites": [["Zr", "4a", 0, 0, 0], ["Cu", "16e", 0.6253, 0.6253, 0.6253], ["In", "4c", 0.25, 0.25, 0.25]], "relaxed_in": "r²SCAN", "starting_structure": "a calculated one from the Alexandria database"}, "values": {"plasma_frequency_eV": 3.81, "rms_fermi_velocity_1e5_m_per_s": 3.94, "resistivity_times_mean_free_path_1e-16_ohm_m2": 14.0}, "ground_state": {"method": "r²SCAN", "program": "dft", "energy_above_hull_meV_per_atom": 27, "magnetic_order": "none"}, "notes_on_the_results": {"notes": ["On their own k-mesh, these sums have 0.52 states per eV and atom at the Fermi level."]}, "run_times": {"this_property": ["r²SCAN single point with band energies, 3 runs (6 atoms, 8×8×8 k-mesh): from 11 s (bands at 45 k-points) to 36 s (bands at 320 k-points) on 4 vCPUs (AMD EPYC), summing to 60 s.", "BoltzTraP2, band interpolation and Boltzmann transport, 2 runs (6 atoms, 3 bands): 4 s (45 irreducible k-points) and 4 s (84 irreducible k-points) on 4 vCPUs (Intel Xeon).", "Together these used 4.5 vCPU-minutes."]}}